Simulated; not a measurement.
{"material": "amorphous Sr₀.₇La₀.₃O₀.₇N₀.₃ on monolayer WS₂", "family": "amorphous insulators on monolayer channels", "design": {"channel": "WS2", "host": "Sr", "guest": "La", "share": 0.3, "nitrogen": 0.3}, "what": "one periodic stack of amorphous Sr₀.₇La₀.₃O₀.₇N₀.₃ and monolayer WS₂, with two interfaces", "formula": "La16Sr38W12H8N18O39S24", "method": "A stack is periodic, with one perfect trigonal prismatic sheet of 12 formula units between the two faces of a film of the insulator. The film was melted and quenched alone by the learned potential PET-MAD, with every mass set to 25 u, and four hydrogens on each face, which extra anions balance (two H₂O in an oxide). Restraints kept it within 21 Å, the anions apart, and each hydrogen on an anion near its face. That potential, with D3's dispersion, laid the sheet on the film and set the stack's height. Then r²SCAN+rVV10 relaxed its atoms for up to about eight steps at Γ, and r²SCAN at one other k-point lined up the sheet and the film's middle by the potentials at their atoms. The insulator's edges are medians over 6 cells of the glass alone, which PET-MAD quenched and r²SCAN relaxed. They are from PBE0 with 1/ε∞ of exact exchange, in one snapshot of PET-MAD's zero-point and 300 K vibrations. The sheet is cut from the 2H crystal, as r²SCAN+rVV10 relaxes that. Its edges are the free sheet's in HSE06, each moved as spin–orbit coupling moves r²SCAN's. The code is our DFT code, but for the crystal, the spin–orbit shifts and the glass's ε∞, which are VASP's.", "check_against_measurements": {"summary": "This method failed its check, against 20 barriers for holes by photoemission on MoS₂ and WS₂ of one or more layers. A change of insulator was 1.31 eV off (root mean square), where 0.5 was allowed and predicting no change gives 1.28. The values were 1.0 eV off, and the worst, one each of TiO₂ and ZnO, 2.5 eV. Three changes of channel on silica were 0.95 eV off, against 0.57. Six conduction edges by internal photoemission were from 0.4 eV too low to 1.4 eV too high. These figures are from before hydrogen was tethered to the anions in the melt. The channel's gap, which the barrier for electrons subtracts, is unchecked, as are the density, the permittivity and the bonds.", "properties": {}}, "caveats": ["The barriers rest on the dipoles of the film's faces, which the potential and the assumed amount of hydrogen set, and the standard errors leave that out. The potential feels no long-range field, and nothing keeps a film unpolarised. So a stack's barriers are for the film's middle, between faces whose own can differ by 2 eV. An insulator that is grown on a sheet may meet it quite differently, and its screening of the sheet's gap isn't included.", "A stack has a gap if r²SCAN gives it over 0.3 eV at its one k-point. The others are averaged in, and the mean is unsound if they are the majority.", "By our own rule, a cell is partly crystallised if its cations' strongest Bragg peak is over half a perfect crystal's. Glassy ones have 0.15 to 0.4 of it, and some lie between.", "The hybrid's gaps of these glasses can miss those of real films by about 2 eV either way. Silica's is 9.9 eV against a measured 8.9 (Afanas'ev and Stesmans, 2000).", "The quick quench leaves defects in some films, such as molecules of water, or silicon with under four anions."], "caution": "Some of these results are doubtful; see the notes after them.", "this_stack": {"electron_barrier_ev": null, "hole_barrier_ev": null, "r2scan_gap_at_one_k_point_ev": 0.016}, "mean_of_all_stacks": {"electron_barrier_ev": null, "hole_barrier_ev": null, "percent_with_a_gap": 0.0}, "partly_crystallised": false, "strongest_bragg_peak_of_the_cations": 0.188, "closest_pair_across_without_hydrogen": {"atoms": "S–La", "angstrom": 2.96}, "hydrogens_on_no_anion": 0, "oxygens_with_two_or_more_hydrogens": 0, "quench_ps": 14.4, "structure_from_learned_potential": {"lattice_angstrom": [[10.97, 0.0, 0.0], [-5.485, 9.5, 0.0], [0.0, 0.0, 27.709]], "sites_fractional": [["W", 0.16, 0.6734, 0.0506], ["S", 0.8281, 0.3407, 0.9937], ["S", 0.8251, 0.3392, 0.1066], ["W", 0.3243, 0.0034, 0.049], ["S", 0.9944, 0.6743, 0.9934], ["S", 0.9932, 0.6724, 0.1076], ["W", 0.1612, 0.1732, 0.0521], ["S", 0.8283, 0.8402, 0.9936], ["S", 0.8264, 0.8402, 0.1063], ["W", 0.3285, 0.5059, 0.051], ["S", 0.9953, 0.1721, 0.9952], ["S", 0.9921, 0.1725, 0.1079], ["W", 0.4947, 0.8406, 0.0493], ["S", 0.1618, 0.507, 0.9952], ["S", 0.1616, 0.5069, 0.1071], ["W", 0.4939, 0.3405, 0.0495], ["S", 0.1591, 0.0079, 0.995], ["S", 0.1614, 0.0048, 0.1075], ["W", 0.6603, 0.6735, 0.0495], ["S", 0.3252, 0.3384, 0.9953], ["S", 0.3305, 0.3404, 0.1086], ["W", 0.8253, 0.0064, 0.0503], ["S", 0.4926, 0.6714, 0.9931], ["S", 0.4951, 0.6751, 0.1063], ["W", 0.6609, 0.171, 0.0485], ["S", 0.3253, 0.8369, 0.993], ["S", 0.3283, 0.8408, 0.1056], ["W", 0.8284, 0.5078, 0.0498], ["S", 0.4922, 0.1725, 0.9922], ["S", 0.4915, 0.1684, 0.1027], ["W", 0.9941, 0.8394, 0.0508], ["S", 0.6609, 0.507, 0.9927], ["S", 0.6618, 0.5082, 0.1058], ["W", 0.9938, 0.3392, 0.0511], ["S", 0.661, 0.0056, 0.9921], ["S", 0.6588, 0.0071, 0.1064], ["La", 0.3389, 0.0645, 0.3865], ["La", 0.0198, 0.038, 0.3506], ["N", 0.652, 0.8329, 0.2345], ["Sr", 0.0748, 0.4054, 0.6662], ["O", 0.9606, 0.1645, 0.4201], ["O", 0.47, 0.6119, 0.5814], ["N", 0.8196, 0.0533, 0.3229], ["N", 0.6547, 0.5964, 0.7179], ["O", 0.9553, 0.5951, 0.7056], ["O", 0.522, 0.0708, 0.6074], ["N", 0.0733, 0.9261, 0.4101], ["La", 0.2104, 0.1277, 0.7178], ["O", 0.7322, 0.2561, 0.496], ["Sr", 0.9913, 0.3356, 0.9052], ["La", 0.7464, 0.4301, 0.3102], ["O", 0.5223, 0.8609, 0.3467], ["O", 0.5718, 0.1785, 0.3466], ["Sr", 0.7634, 0.9473, 0.6729], ["O", 0.9667, 0.6095, 0.4604], ["Sr", 0.7427, 0.7359, 0.5737], ["La", 0.8481, 0.1804, 0.7558], ["Sr", 0.1546, 0.1737, 0.4727], ["O", 0.9395, 0.8452, 0.638], ["Sr", 0.8863, 0.0764, 0.2379], ["O", 0.0517, 0.9037, 0.8898], ["Sr", 0.4121, 0.7474, 0.4357], ["La", 0.5894, 0.3027, 0.1976], ["O", 0.5846, 0.5048, 0.8479], ["Sr", 0.2008, 0.4978, 0.555], ["Sr", 0.4229, 0.6031, 0.2186], ["O", 0.4384, 0.5724, 0.308], ["Sr", 0.1062, 0.7322, 0.6345], ["Sr", 0.5315, 0.0905, 0.6991], ["N", 0.1392, 0.3562, 0.2414], ["Sr", 0.0558, 0.5252, 0.2126], ["La", 0.3399, 0.7582, 0.7343], ["O", 0.7253, 0.9493, 0.586], ["Sr", 0.4661, 0.4466, 0.5189], ["Sr", 0.8061, 0.7259, 0.2127], ["N", 0.8816, 0.1782, 0.84], ["N", 0.2243, 0.283, 0.6518], ["Sr", 0.6038, 0.721, 0.7908], ["O", 0.4642, 0.2706, 0.6974], ["Sr", 0.0283, 0.4133, 0.4464], ["Sr", 0.6149, 0.0584, 0.8314], ["O", 0.0558, 0.5796, 0.8754], ["O", 0.0551, 0.4011, 0.7512], ["O", 0.7178, 0.8472, 0.8655], ["O", 0.2608, 0.8924, 0.3268], ["Sr", 0.1916, 0.9169, 0.248], ["Sr", 0.8132, 0.0488, 0.4997], ["Sr", 0.9707, 0.0168, 0.8309], ["Sr", 0.0221, 0.3581, 0.3239], ["O", 0.9692, 0.9138, 0.2659], ["La", 0.5384, 0.0321, 0.2815], ["O", 0.1878, 0.5479, 0.3796], ["La", 0.2158, 0.3964, 0.8015], ["O", 0.9353, 0.473, 0.6097], ["Sr", 0.3882, 0.3233, 0.8887], ["N", 0.2874, 0.4773, 0.4738], ["O", 0.9523, 0.0172, 0.7407], ["Sr", 0.1423, 0.8427, 0.4975], ["N", 0.5895, 0.9244, 0.7437], ["N", 0.2408, 0.9195, 0.7241], ["La", 0.6585, 0.7692, 0.3182], ["O", 0.4385, 0.2712, 0.4445], ["La", 0.9081, 0.7726, 0.7223], ["Sr", 0.9393, 0.5168, 0.7901], ["O", 0.2473, 0.2219, 0.3508], ["Sr", 0.8301, 0.491, 0.5355], ["O", 0.6762, 0.8706, 0.4366], ["La", 0.7247, 0.0919, 0.3882], ["O", 0.0115, 0.2421, 0.5417], ["N", 0.6338, 0.4945, 0.2443], ["Sr", 0.0519, 0.0747, 0.5873], ["O", 0.9317, 0.9073, 0.5141], ["O", 0.933, 0.7467, 0.8058], ["Sr", 0.4502, 0.8219, 0.5936], ["Sr", 0.8081, 0.68, 0.8828], ["O", 0.2618, 0.1125, 0.5398], ["Sr", 0.2952, 0.693, 0.3124], ["O", 0.9855, 0.5564, 0.2903], ["Sr", 0.6971, 0.4071, 0.4298], ["N", 0.2832, 0.2082, 0.802], ["O", 0.8495, 0.3601, 0.3771], ["N", 0.2918, 0.7447, 0.2249], ["N", 0.3497, 0.638, 0.8021], ["La", 0.5515, 0.3793, 0.7736], ["La", 0.8276, 0.7721, 0.4438], ["La", 0.4552, 0.4998, 0.6552], ["O", 0.698, 0.5849, 0.4938], ["O", 0.2192, 0.7372, 0.5583], ["Sr", 0.2013, 0.918, 0.8196], ["O", 0.2304, 0.4133, 0.8846], ["Sr", 0.0388, 0.6879, 0.3741], ["O", 0.7546, 0.6141, 0.3676], ["Sr", 0.4035, 0.1994, 0.6116], ["N", 0.4189, 0.1408, 0.2425], ["Sr", 0.7768, 0.1975, 0.5874], ["O", 0.3887, 0.9305, 0.8749], ["Sr", 0.3245, 0.6676, 0.8878], ["Sr", 0.4775, 0.1222, 0.5074], ["La", 0.7494, 0.4296, 0.6668], ["O", 0.372, 0.9385, 0.451], ["O", 0.8123, 0.2014, 0.6719], ["O", 0.2995, 0.6431, 0.6616], ["Sr", 0.3602, 0.4417, 0.3924], ["N", 0.6178, 0.4406, 0.6031], ["Sr", 0.3548, 0.3224, 0.2767], ["N", 0.6946, 0.2818, 0.7703], ["N", 0.7435, 0.2445, 0.2441], ["H", 0.6186, 0.8632, 0.2044], ["H", 0.1458, 0.3239, 0.2069], ["H", 0.3342, 0.7958, 0.1931], ["H", 0.8244, 0.2753, 0.2199], ["H", 0.0509, 0.6422, 0.8989], ["H", 0.3767, 0.9553, 0.9072], ["H", 0.744, 0.9206, 0.8892], ["H", 0.0861, 0.939, 0.9216]]}, "structure_after_r2scan": {"lattice_angstrom": [[10.97, 0.0, 0.0], [-5.485, 9.5, 0.0], [0.0, 0.0, 27.709]], "sites_fractional": [["W", 0.1194, 0.6778, 0.0509], ["S", 0.8036, 0.3459, 0.9937], ["S", 0.8016, 0.3442, 0.1054], ["W", 0.2987, 0.0045, 0.0491], ["S", 0.9656, 0.6722, 0.9872], ["S", 0.9643, 0.6698, 0.115], ["W", 0.1379, 0.1815, 0.0524], ["S", 0.8059, 0.8438, 0.9942], ["S", 0.8044, 0.8445, 0.1059], ["W", 0.3102, 0.5083, 0.0512], ["S", 0.9691, 0.1737, 0.9955], ["S", 0.9653, 0.1748, 0.1077], ["W", 0.4771, 0.8443, 0.0494], ["S", 0.1412, 0.5164, 0.9967], ["S", 0.1386, 0.5133, 0.1062], ["W", 0.4688, 0.3434, 0.05], ["S", 0.1295, 0.0079, 0.9966], ["S", 0.133, 0.0047, 0.107], ["W", 0.6357, 0.675, 0.0495], ["S", 0.3018, 0.3411, 0.9944], ["S", 0.3073, 0.3437, 0.1098], ["W", 0.7938, 0.0111, 0.0503], ["S", 0.4707, 0.6739, 0.9929], ["S", 0.4736, 0.678, 0.1068], ["W", 0.634, 0.1702, 0.0486], ["S", 0.2999, 0.8371, 0.9935], ["S", 0.3021, 0.8404, 0.1054], ["W", 0.8112, 0.5238, 0.0501], ["S", 0.466, 0.1742, 0.9926], ["S", 0.465, 0.17, 0.1036], ["W", 0.9663, 0.8216, 0.0509], ["S", 0.6361, 0.5098, 0.9919], ["S", 0.6364, 0.5115, 0.1073], ["W", 0.9699, 0.3422, 0.0506], ["S", 0.6348, 0.009, 0.9899], ["S", 0.6328, 0.0103, 0.1087], ["La", 0.3518, 0.0643, 0.3855], ["La", 0.0242, 0.0243, 0.3504], ["N", 0.6534, 0.8336, 0.2357], ["Sr", 0.0791, 0.4111, 0.6668], ["O", 0.9677, 0.1591, 0.4211], ["O", 0.473, 0.6052, 0.5829], ["N", 0.8454, 0.0615, 0.3226], ["N", 0.6613, 0.6034, 0.7135], ["O", 0.9607, 0.5951, 0.7053], ["O", 0.5303, 0.0712, 0.6063], ["N", 0.086, 0.9215, 0.4095], ["La", 0.2173, 0.1287, 0.7173], ["O", 0.7413, 0.2523, 0.4958], ["Sr", 0.9963, 0.3492, 0.9074], ["La", 0.7651, 0.4244, 0.3088], ["O", 0.5339, 0.865, 0.3461], ["O", 0.5861, 0.1864, 0.3451], ["Sr", 0.7695, 0.9468, 0.6745], ["O", 0.9757, 0.6056, 0.4623], ["Sr", 0.7523, 0.7363, 0.5739], ["La", 0.8564, 0.1894, 0.7553], ["Sr", 0.1646, 0.1689, 0.4705], ["O", 0.9505, 0.8451, 0.6368], ["Sr", 0.9043, 0.0813, 0.2377], ["O", 0.0594, 0.9072, 0.8895], ["Sr", 0.4219, 0.7492, 0.4334], ["La", 0.6024, 0.313, 0.1947], ["O", 0.5947, 0.5095, 0.848], ["Sr", 0.2066, 0.5016, 0.5562], ["Sr", 0.4211, 0.5978, 0.2177], ["O", 0.4416, 0.5682, 0.3097], ["Sr", 0.1137, 0.7314, 0.6336], ["Sr", 0.5426, 0.093, 0.7009], ["N", 0.1535, 0.3467, 0.2444], ["Sr", 0.0414, 0.4938, 0.2159], ["La", 0.3418, 0.7568, 0.7372], ["O", 0.7398, 0.9514, 0.5871], ["Sr", 0.4707, 0.4422, 0.5214], ["Sr", 0.8094, 0.7277, 0.2108], ["N", 0.919, 0.2049, 0.8374], ["N", 0.2245, 0.2796, 0.6543], ["Sr", 0.6078, 0.7159, 0.791], ["O", 0.4763, 0.2762, 0.6961], ["Sr", 0.0322, 0.4034, 0.4497], ["Sr", 0.6329, 0.0562, 0.8334], ["O", 0.0653, 0.5907, 0.8742], ["O", 0.0629, 0.4069, 0.7501], ["O", 0.7181, 0.8539, 0.865], ["O", 0.291, 0.9098, 0.32], ["Sr", 0.1993, 0.9124, 0.2417], ["Sr", 0.8224, 0.0462, 0.4988], ["Sr", 0.9675, 0.0117, 0.8312], ["Sr", 0.0487, 0.3537, 0.3292], ["O", 0.9788, 0.9108, 0.264], ["La", 0.5381, 0.032, 0.28], ["O", 0.2074, 0.555, 0.3855], ["La", 0.2041, 0.3833, 0.8052], ["O", 0.9458, 0.4748, 0.6079], ["Sr", 0.3999, 0.3378, 0.8913], ["N", 0.305, 0.4818, 0.4735], ["O", 0.9577, 0.0193, 0.7406], ["Sr", 0.1512, 0.8411, 0.4978], ["N", 0.5926, 0.9198, 0.7449], ["N", 0.2478, 0.9267, 0.7256], ["La", 0.6591, 0.7631, 0.3173], ["O", 0.4448, 0.2692, 0.4446], ["La", 0.9151, 0.7749, 0.7216], ["Sr", 0.9454, 0.5203, 0.7905], ["O", 0.2488, 0.2182, 0.353], ["Sr", 0.8362, 0.4889, 0.5344], ["O", 0.6864, 0.8672, 0.4352], ["La", 0.7364, 0.0915, 0.3872], ["O", 0.0231, 0.245, 0.5391], ["N", 0.6454, 0.4937, 0.2449], ["Sr", 0.0558, 0.0717, 0.586], ["O", 0.9397, 0.9032, 0.5136], ["O", 0.9344, 0.751, 0.8054], ["Sr", 0.4604, 0.8228, 0.5951], ["Sr", 0.8175, 0.6823, 0.8828], ["O", 0.27, 0.1148, 0.5399], ["Sr", 0.2971, 0.6909, 0.3118], ["O", 0.0104, 0.5487, 0.2961], ["Sr", 0.7043, 0.3995, 0.4289], ["N", 0.2913, 0.2082, 0.802], ["O", 0.8672, 0.3585, 0.3797], ["N", 0.2825, 0.7257, 0.2228], ["N", 0.3538, 0.6304, 0.8012], ["La", 0.5555, 0.3761, 0.7747], ["La", 0.8294, 0.7636, 0.4439], ["La", 0.4603, 0.501, 0.6577], ["O", 0.7006, 0.5797, 0.4937], ["O", 0.2317, 0.7391, 0.5582], ["Sr", 0.2144, 0.9351, 0.8203], ["O", 0.2358, 0.42, 0.8882], ["Sr", 0.0415, 0.6709, 0.3776], ["O", 0.7657, 0.6039, 0.3696], ["Sr", 0.4083, 0.1945, 0.6123], ["N", 0.43, 0.1412, 0.237], ["Sr", 0.7857, 0.197, 0.5868], ["O", 0.3993, 0.9313, 0.8718], ["Sr", 0.3314, 0.6717, 0.886], ["Sr", 0.4856, 0.1209, 0.5078], ["La", 0.7557, 0.4321, 0.6644], ["O", 0.3797, 0.939, 0.4503], ["O", 0.8117, 0.2074, 0.6726], ["O", 0.3033, 0.6491, 0.6618], ["Sr", 0.3839, 0.4408, 0.393], ["N", 0.6249, 0.4378, 0.5995], ["Sr", 0.3664, 0.3171, 0.2781], ["N", 0.695, 0.2766, 0.7744], ["N", 0.7698, 0.2667, 0.2399], ["H", 0.621, 0.8639, 0.2053], ["H", 0.1577, 0.3166, 0.209], ["H", 0.3282, 0.7772, 0.1911], ["H", 0.782, 0.2302, 0.2066], ["H", 0.0667, 0.6614, 0.8954], ["H", 0.3847, 0.9533, 0.9044], ["H", 0.7237, 0.8868, 0.8979], ["H", 0.093, 0.946, 0.9212]]}, "definitions": "The barrier for holes is the channel's valence edge less the insulator's, and that for electrons is the insulator's conduction edge less the channel's. By our own rule, the glass's valence edge passes over one filled level for every 20 anions, which in oxides usually puts it 0.2 to 0.7 eV under the highest, and with nitrogen can put it further. Its conduction edge passes over up to as many empty levels that are spread over fewer than ten atoms.", "notes_on_the_results": {"caveats": ["Half or more of this design's stacks partly crystallised, so its mean barriers aren't those of a wholly amorphous insulator."], "why_null": "Most of this design's stacks have no gap, so charge can cross their interfaces and pin the line-up. The mean barriers are left null, as are those of each stack with no gap."}, "run_times": ["r²SCAN and HSE06 on the channel in our DFT code, 2 runs (3 to 12 atoms): 22 to 28 s each on 16 vCPUs (AMD EPYC, Intel Xeon).", "melt, quench and vibrations of the glass with PET-MAD, 6 runs (100 atoms): 1,282 to 2,159 s each on 4 vCPUs (AMD EPYC).", "r²SCAN relaxation of the glass in our DFT code, 6 runs (100 atoms): 199 to 1,052 s each on 16 vCPUs (AMD EPYC, Intel Xeon).", "levels of the glass in our DFT code, once with HSE06 and twice with dielectric-dependent PBE0, 6 runs (100 atoms): 358 to 987 s each on 16 vCPUs (AMD EPYC, Intel Xeon).", "melt and quench of the film with PET-MAD, 16 runs (119 atoms): 1,651 to 2,405 s each on 4 vCPUs (AMD EPYC).", "relaxation of the sheet on the film with PET-MAD and D3, 16 runs (155 atoms): 292 to 1,172 s each on 4 vCPUs (AMD EPYC).", "r²SCAN+rVV10 relaxation of the stack in our DFT code, 16 runs (155 atoms): 101 to 219 s each on 16 vCPUs (AMD EPYC, Intel Xeon)."]}